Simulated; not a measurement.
{"formula": "RbCrO3Cl", "space_group": "P2_1/c", "property": "electric field gradients and quadrupole couplings", "method": {"name": "r²SCAN", "program": "dft", "known_error": "In our tests on 74 crystals, 83 quadrupole couplings of various elements lay typically 10% from the measured ones, and within 25% four times in five, though small ones can be far off."}, "notes": ["The gradients are for atoms at rest. Vzz is the tensor's principal value of largest size. A coupling is the size of eQVzz/h, for the isotope's tabulated quadrupole moment Q (Stone, IAEA, INDC(NDS)-0833, 2021). A site's number counts its element's sites in the structure's order.", "The remaining notes are on the crystal's structure and ground state.", "In a chromate or an alkali metal's vanadate, the gap in r²SCAN can be too wide, as four were by 15 to 23% in our tests."], "caution": "Some of these results are doubtful; see the notes after them.", "values": {"sites": {"Rb": {"Vzz_1e21_V_per_m2": 2.6, "asymmetry": 0.87, "isotope": "87Rb", "quadrupole_coupling_size_MHz": 8.41, "highest_NQR_line_MHz": 4.71}, "Cr": {"Vzz_1e21_V_per_m2": 5.96, "asymmetry": 0.1, "isotope": "53Cr", "quadrupole_coupling_size_MHz": 21.6, "highest_NQR_line_MHz": 10.8}, "Cl": {"Vzz_1e21_V_per_m2": 15.4, "asymmetry": 0.07, "Vzz_axis": "towards a neighbouring Cr", "isotope": "35Cl", "quadrupole_coupling_size_MHz": 30.4, "highest_NQR_line_MHz": 15.2}, "O1": {"Vzz_1e21_V_per_m2": -5.64, "asymmetry": 0.75, "isotope": "17O", "quadrupole_coupling_size_MHz": 3.49, "highest_NQR_line_MHz": 0.962}, "O2": {"Vzz_1e21_V_per_m2": -5.51, "asymmetry": 0.77, "isotope": "17O", "quadrupole_coupling_size_MHz": 3.41, "highest_NQR_line_MHz": 0.937}, "O3": {"Vzz_1e21_V_per_m2": -5.47, "asymmetry": 0.79, "isotope": "17O", "quadrupole_coupling_size_MHz": 3.38, "highest_NQR_line_MHz": 0.926}}}, "structure": {"cell": {"a": 8.038, "b": 7.583, "c": 8.023, "beta": 90.9}, "sites": [["Rb", "4e", 0.1833, 0.1446, 0.1353], ["Cr", "4e", 0.2223, 0.6275, 0.1299], ["Cl", "4e", 0.4521, 0.7213, 0.6411], ["O", "4e", 0.0718, 0.7341, 0.6178], ["O", "4e", 0.2072, 0.5113, 0.2953], ["O", "4e", 0.2233, 0.5011, 0.9707]], "relaxed_in": "r²SCAN", "starting_structure": "a measured one from the Crystallography Open Database"}, "ground_state": {"method": "r²SCAN", "program": "dft", "energy_above_hull_meV_per_atom": 5, "magnetic_order": "none"}, "notes_on_the_results": {"notes": ["Among the atoms of Cl, Vzz lies along 2 different directions.", "By Löwdin's projections, Cl's p orbital along the axis of Vzz holds 1.63 electrons, and the two across it 1.89 each on average. These counts move charge from anions to cations, so they compare only between sites with like neighbours, and to about 0.03 electron. In our tests such counts followed large changes of a gradient, but not always those of about 10%.", "Where the asymmetry is near 1, Vzz's sign and axis say little."]}, "run_times": {"this_property": ["r²SCAN single point with electric field gradients (24 atoms, 90 k-points): 14 s on 16 vCPUs (AMD EPYC).", "r²SCAN single point (24 atoms, 90 k-points): 22 s on 16 vCPUs (AMD EPYC).", "Together these used 9.6 vCPU-minutes."]}}